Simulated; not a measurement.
{"formula": "TiFe", "space_group": "Pm-3m", "property": "relaxed structure and ground state", "method": {"name": "BEEF-vdW", "program": "VASP 6.6.1", "in_general": "The crystal is relaxed with density functional theory in VASP, a plane-wave PAW code, using BEEF-vdW, a nonlocal van der Waals functional that was trained on molecules, solids and surfaces, with spin. DFT starts from a learned potential's guess (PET-MAD or PET-OMat) where that lies near the starting structure, and from the starting structure too where the guess goes far. A few collinear magnetic orders are tried wherever a moment survives, and the relaxation keeps the starting symmetry unless such an order lowers it. All this is at 0 K, for perfectly ordered crystals, without zero-point energy, spin–orbit coupling or a Hubbard U. VASP gives the energies, forces and stresses, and our own optimiser moves the atoms and the cell, with the stress corrected for the finite cutoff."}, "structure": {"cell": {"a": 2.959}, "sites": [["Ti", "1a", 0, 0, 0], ["Fe", "1b", 0.5, 0.5, 0.5]], "relaxed_in": "BEEF-vdW", "starting_structure": "a measured one from the Crystallography Open Database", "before_relaxation": {"space_group": "Pm-3m", "cell": {"a": 2.976}, "sites": [["Ti", "1a", 0, 0, 0], ["Fe", "1b", 0.5, 0.5, 0.5]]}}, "values": {"volume_Å3_per_atom": 12.95, "density_g_per_cm3": 6.65, "formation_energy_eV_per_atom": -0.381, "band_gap_eV": 0.0, "magnetic_order": "none"}, "measured": ["Measured at an unlisted temperature: a = 2.976 Å (Ray et al., Metallurgical Transactions 3, 627, 1972; COD 1522778). The relaxed volume is 1.7% smaller."], "notes_on_the_results": {"notes": ["Relaxed TiFe: space group Pm-3m, 2 atoms in the primitive cell, 12.95 Å³ per atom, 6.65 g/cm³", "Neighbours: Ti has 8 Fe at 2.56 Å and 6 Ti at 2.96 Å. Fe has 8 Ti at 2.56 Å and 6 Fe at 2.96 Å.", "Formation energy: −0.381 eV per atom, from hcp Ti (space group P6_3/mmc) and ferromagnetic bcc Fe (space group Im-3m).", "Magnetism: no moments. No lower state came from starting with parallel or opposed spins. The first, coarse run had moments, which died in the relaxation.", "Band gap (BEEF-vdW): none, so it is a metal. Its electrons could fill whole bands, but these overlap the next by at least 1.01 eV. The density of states at the Fermi level, averaged over about 0.1 eV, is 0.23 per eV per atom."]}, "run_times": {"this_calculation": ["VASP, BEEF-vdW single point, 14 runs (light settings): from 11 s (2 atoms, 2,048 k-points) to 2.2 min (4 atoms, 864 k-points, spin-polarised) on 16 vCPUs, summing to 13 min.", "The learned potential PET-OMat, finite-difference Hessian to precondition DFT's relaxation, 5 runs (2 atoms): 6 to 12 s each on 4 vCPUs (AMD EPYC), summing to 49 s.", "VASP, BEEF-vdW relaxation, 5 runs (2 atoms): from 77 s (4,394 k-points, 3 steps) to 3.2 min (1,458 k-points, spin-polarised, 5 steps) on 16 vCPUs, summing to 11 min.", "VASP, BEEF-vdW single point with band energies (2 atoms, 13×13×13 k-mesh, bands at 146 k-points): 31 s on 16 vCPUs (AMD EPYC).", "Together these used 6.5 vCPU-hours."]}}